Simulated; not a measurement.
{"series": "In adatoms on faces of Rh", "what_changes": "the face", "about": "These values are gathered from the members' own records, and the series may have further members that aren't given here. A pair of members is compared in the methods that have both. The methods disagree on it if two put it in opposite orders, each by more than any stated margin, and it's otherwise too close to tell if one is within that margin. Signs are counted likewise. A percentage is null where the mean size is within the margin. Agreement between methods doesn't show that they're right.", "quantities": [{"quantity": "barrier for hopping, in the easiest direction, in eV", "methods_and_checks": ["Plane-wave PAW in the DFT code. Sites and paths were searched on a learned potential that was corrected to each member's first method, and were converged in every semilocal one, while any hybrid's values are single points. A barrier for hopping is the highest saddle on the lowest route that was found from the adatom's lowest site to a copy of it, less that site's energy. On flat faces, mostly of metals, r²SCAN+rVV10's barriers have a median error of 26% against 87 measurements, which misses our mark of 20%."], "members": [{"member": "Rh(100)", "note": "Its own record lists a doubt.", "r²SCAN+rVV10": 0.551, "PBEsol": 0.552, "RPBE": 0.393}, {"member": "Rh(110)", "note": "Its own record lists a doubt.", "PBEsol": 0.358, "r²SCAN+rVV10": 0.304, "RPBE": 0.272}, {"member": "Rh(111)", "note": "Its own record lists a doubt.", "PBEsol": 0.081, "r²SCAN+rVV10": 0.082, "RPBE": 0.052}], "agreement": {"margin": 0.02, "all methods": {"on_each_member's_sign": {"agree": 3, "disagree": 0}, "on_each_pair's_order": {"agree": 3, "disagree": 0}}, "PBEsol against r²SCAN+rVV10": {"on_each_member's_sign": {"agree": 3, "disagree": 0}, "on_each_pair's_order": {"agree": 3, "disagree": 0}, "mean_difference": 0.018, "mean_absolute_difference_as_percent_of_the_mean_size": 6.0, "mean_absolute_difference_in_changes_between_members_as_percent_of_their_mean_size": 11.7}, "RPBE against r²SCAN+rVV10": {"on_each_member's_sign": {"agree": 3, "disagree": 0}, "on_each_pair's_order": {"agree": 3, "disagree": 0}, "mean_difference": -0.0733, "mean_absolute_difference_as_percent_of_the_mean_size": 23.5, "mean_absolute_difference_in_changes_between_members_as_percent_of_their_mean_size": 27.3}}}, {"quantity": "adsorption energy, in eV", "methods_and_checks": ["Plane-wave PAW in the DFT code. Sites and paths were searched on a learned potential that was corrected to each member's first method, and were converged in every semilocal one, while any hybrid's values are single points. An adsorption energy is from the clean slab and the free atom, and is negative where the atom binds. Against 26 measured adsorption energies of metal atoms, nearly all on metals, r²SCAN+rVV10's median error is 26% (0.53 eV; always guessing the measured median gives 15%), and it binds too strongly in 21. That misses our mark of 10%."], "members": [{"member": "Rh(100)", "note": "Its own record lists a doubt.", "r²SCAN+rVV10": -4.296, "PBEsol": -4.235, "RPBE": -3.283}, {"member": "Rh(110)", "note": "Its own record lists a doubt.", "PBEsol": -4.391, "r²SCAN+rVV10": -4.286, "RPBE": -3.37}, {"member": "Rh(111)", "note": "Its own record lists a doubt.", "PBEsol": -3.703, "r²SCAN+rVV10": -3.727, "RPBE": -2.873}], "agreement": {"margin": 0.02, "all methods": {"on_each_member's_sign": {"agree": 3, "disagree": 0}, "on_each_pair's_order": {"agree": 2, "disagree": 0, "too_close_to_tell": 1}}, "PBEsol against r²SCAN+rVV10": {"on_each_member's_sign": {"agree": 3, "disagree": 0}, "on_each_pair's_order": {"agree": 2, "disagree": 0, "too_close_to_tell": 1}, "mean_difference": -0.00667, "mean_absolute_difference_as_percent_of_the_mean_size": 1.5, "mean_absolute_difference_in_changes_between_members_as_percent_of_their_mean_size": 29.2}, "RPBE against r²SCAN+rVV10": {"on_each_member's_sign": {"agree": 3, "disagree": 0}, "on_each_pair's_order": {"agree": 2, "disagree": 0, "too_close_to_tell": 1}, "mean_difference": 0.928, "mean_absolute_difference_as_percent_of_the_mean_size": 22.6, "mean_absolute_difference_in_changes_between_members_as_percent_of_their_mean_size": 27.9}}}]}